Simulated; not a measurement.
{"property": "how strain changes a hop's barrier", "host": "β-Ga2O3", "formula": "Ga2O3", "defect": "an interstitial F", "symbol": "F_i", "method": "Plane-wave PAW DFT, in a supercell of 170 sites with one k-point away from Γ, Gaussian smearing of 0.01 eV and no symmetry, at 0 K and without vibrations, dispersion or spin–orbit coupling. The starts are the lowest form and the highest saddle of the lowest path for long-range travel that a search with elastic bands had found in r²SCAN, without strain and with an older build. r²SCAN relaxed the atoms to 0.005 eV/Å without strain, and to 0.01 at each strain of the series. The saddle, to twice those forces, came from a minimum-mode search that tested its curvature and order once but not its ends, and was mostly followed by relaxations across that mode and our own Newton steps along it. HSE06 and PBEsol each moved the atoms again, without strain. Each method has its own lattice and elastic constants, and its cutoff's middle is 570 eV in r²SCAN, 510 eV in HSE06 and 510 eV in PBEsol. Each relaxed cell was searched for lower electronic states. A strained one starts from the unstrained structure and magnetic order, so another form may come lower under strain. Dipoles come from the stress less the perfect supercell's, averaged over the defect's own symmetry. Charged formation energies have Kumagai and Oba's correction, with r²SCAN's static permittivity and its slope in the strain. Their dipoles take the band edge's own slope, in place of the program's estimated offset. A barrier is a plain difference of energies.", "known_error": "This kind missed its check against measurements. The main methods missed five measured migration volumes, all small, by 93% of their mean size on average. Only one was in a host with a gap, germanium, where r²SCAN has the right sign but over twice the size. No saddle's anisotropy was checked. A migration volume can depend on the supercell's size, mostly in oxides and Ge. In r²SCAN a larger supercell changed 13 of 77 migration volumes by over 10% and 0.5 Å³, with a median of 19% among those. Ten of them were among the 32 in oxides, and two among the five in Ge.", "definitions": "Strain and stress are positive in tension. The conventional cell's a lies along x and its b in the plane of x and y, and tensors are listed as xx, yy, zz, yz, xz and xy. The elastic dipole is minus the formation energy's slope in the strain, with the atoms' chemical potentials fixed. The relaxation volume is that energy's slope in the pressure, where 1 Å³ is 6.24 meV/GPa. It's the crystal's change of volume at a fixed number of sites. An atom's listed neighbours are only its nearest, and may leave out bonds that are over about a tenth longer. A charged defect's values depend on where its electrons go, and have the Fermi level tied to the valence band's top unless they name the conduction band. Where a strain splits either edge, dipoles and slopes take its mean. The barrier is the saddle's energy over the lowest form's, which needn't lie beside it, and leaves out the defect's formation. The migration dipole is the saddle's less the mean over the lowest form's orientations, and a positive migration volume means that pressure raises the barrier. Under biaxial strain the crystal is a film on the named plane with a free face, and under uniaxial stress a bar along the named direction with free sides, both by linear elasticity.", "notes": ["This charge needn't be the stable one at a given Fermi level.", "Without strain, one such path runs only along one line, or any equivalent one, and the search found none as low that spreads further."], "host_crystal": {"space_group": "C2/m", "a_b_c_Å": {"r²SCAN": [12.256, 3.04, 5.809], "HSE06": [12.279, 3.042, 5.808], "PBEsol": [12.279, 3.047, 5.81]}, "β_in_r²SCAN_degrees": 103.8, "volume_per_atom_Å3": {"r²SCAN": 10.51, "HSE06": 10.53, "PBEsol": 10.56}, "bulk_modulus_GPa": {"r²SCAN": 181, "HSE06": 181, "PBEsol": 168}, "elastic_constants_in_r²SCAN_GPa": {"C11": 243, "C12": 126, "C13": 138, "C15": -20, "C22": 355, "C23": 84, "C25": 13, "C33": 355, "C35": 9, "C44": 55, "C46": 19, "C55": 74, "C66": 99}, "band_gap_eV": {"r²SCAN": 3.02, "HSE06": 4.19, "PBEsol": 2.23}, "gap_under_pressure_meV_per_GPa": {"r²SCAN": 45.0, "HSE06": 46.3, "PBEsol": 45.6}}, "lowest_form": {"charge": -1, "net_spin_μB": 0, "structure_in_r²SCAN": {"point_group_within_0.1_Å": "m", "in_words": "One F lies between the sites, with 2 Ga at 1.93 to 1.94 Å and 1 O at 2.27 Å. One O has 3 Ga at 1.82 to 1.93 Å, and lies 0.63 Å from a site of O, which in the perfect crystal has 3 neighbours at a mean 1.91 Å.", "nearest_atoms_Å": ["O -1.13 0.00 -0.02", "F 1.13 0.00 0.02", "Ga -1.03 0.00 -1.84", "Ga 2.33 1.45 0.47", "Ga -0.91 1.53 1.13", "Ga -0.92 -1.53 1.13", "Ga 2.33 -1.46 0.47"]}, "Bader_charges_and_volumes_in_r²SCAN": "F -0.81 e and 9.8 Å³; O -1.29 e and 11.1 Å³; the perfect host's Ga +1.99 e and 7.7 Å³; the perfect host's O -1.33 e and 12.4 Å³", "elastic_dipole_eV": {"r²SCAN": [11.9, 10.8, 11.7, 0.0, -3.2, 0.0], "HSE06": [11.8, 10.4, 11.6, 0.0, -3.4, 0.0], "PBEsol": [10.9, 10.4, 11.0, 0.0, -2.8, 0.0]}, "relaxation_volume_Å3": {"r²SCAN": 10.1, "HSE06": 10.0, "PBEsol": 10.2}, "relaxation_volume_with_the_Fermi_level_at_the_conduction_band_Å3": {"r²SCAN": 2.9, "HSE06": 2.5, "PBEsol": 2.9}}, "saddle": {"charge": -1, "net_spin_μB": 0, "structure_in_r²SCAN": {"point_group_within_0.1_Å": "-1", "in_words": "One F lies between the sites, with 2 Ga at 2.05 Å and 2 O at 2.27 Å. One O has 3 Ga at 1.86 to 1.95 Å, and lies 0.78 Å from a site of O, which in the perfect crystal has 3 neighbours at a mean 1.91 Å. The host's other largest moves are O by 0.77 Å.", "nearest_atoms_Å": ["O 0.98 0.42 -0.38", "F -0.98 -0.42 0.38", "Ga 0.61 0.31 1.44", "Ga 0.70 1.93 -1.48", "Ga 0.64 -1.18 -1.42", "Ga -2.57 -1.16 -0.69", "O -2.94 -1.27 1.13"]}, "Bader_charges_and_volumes_in_r²SCAN": "F -0.82 e and 10.8 Å³; O -1.31 e and 10.8 Å³", "elastic_dipole_eV": {"r²SCAN": [6.8, 12.7, 9.9, -0.6, -7.0, 2.2], "HSE06": [6.5, 12.2, 9.9, -0.7, -7.3, 2.2], "PBEsol": [6.2, 12.3, 9.3, -0.5, -6.0, 1.8]}, "relaxation_volume_Å3": {"r²SCAN": 8.0, "HSE06": 7.8, "PBEsol": 8.1}, "relaxation_volume_with_the_Fermi_level_at_the_conduction_band_Å3": {"r²SCAN": 0.8, "HSE06": 0.4, "PBEsol": 0.8}}, "hop": {"largest_moves_between_its_ends": "F by (-0.9, 1.5, -1.4) Å", "barrier_eV": {"r²SCAN": 0.51, "HSE06": 0.53, "PBEsol": 0.44}, "migration_dipole_eV": {"r²SCAN": [-5.1, 1.9, -1.8, -0.6, -3.8, 2.2], "HSE06": [-5.3, 1.7, -1.7, -0.7, -3.9, 2.2], "PBEsol": [-4.7, 1.9, -1.7, -0.5, -3.1, 1.8]}, "migration_volume_Å3": {"r²SCAN": -2.1, "HSE06": -2.1, "PBEsol": -2.1}, "slopes_of_the_barrier": {"meV_per_%_of_biaxial_strain": {"(0 0 1)": {"r²SCAN": 27, "HSE06": 30, "PBEsol": 22}}, "meV_per_%_of_strain_under_uniaxial_stress": {"[1 0 0]": {"r²SCAN": 64, "HSE06": 66, "PBEsol": 58}}}, "classical_rates_with_an_assumed_prefactor_of_1e13_per_s": {"at_400_°C": {"log10_of_hops_per_s": {"r²SCAN": 9.2, "HSE06": 9.0, "PBEsol": 9.7}, "factor_at_1_GPa_of_pressure": {"r²SCAN": 1.3, "HSE06": 1.3, "PBEsol": 1.3}, "range_of_the_methods_in_decades": 0.7}, "at_1000_°C": {"log10_of_hops_per_s": {"r²SCAN": 11.0, "HSE06": 10.9, "PBEsol": 11.3}, "factor_at_1_GPa_of_pressure": {"r²SCAN": 1.1, "HSE06": 1.1, "PBEsol": 1.1}, "range_of_the_methods_in_decades": 0.4}}}, "agreement_of_the_methods": "Each of the defect's volumes and slopes has 3 methods. Of the 7 that aren't close to zero, they agree on every sign, and their range is a median 12% of the largest size.", "series_in_r²SCAN": {"hydrostatic_pressure": {"volume_change_%": [-1.5, 0.0, 1.5], "pressure_GPa": [2.8, 0.0, -2.63], "lowest_form": {"mean_distance_from_F_to_its_2_nearest_Ga_Å": [1.939, 1.935, 1.933]}, "saddle": {"mean_distance_from_F_to_its_2_nearest_Ga_Å": [2.039, 2.048, 2.056]}, "barrier_eV": [0.475, 0.509, 0.544]}, "biaxial_strain_on_(0 0 1)": {"strain_%": [-2.0, -1.0, 0.0, 1.0, 2.0], "stress_GPa": [-6.97, -3.54, 0.0, 3.55, 7.05], "volume_change_per_unit_strain": 1.37, "lowest_form": {"mean_distance_from_F_to_its_2_nearest_Ga_Å": [1.931, 1.932, 1.935, 1.94, 1.945]}, "saddle": {"mean_distance_from_F_to_its_2_nearest_Ga_Å": [2.001, 2.024, 2.048, 2.071, 2.095]}, "barrier_eV": [0.479, 0.487, 0.509, 0.54, 0.575]}, "uniaxial_stress_along_[1 0 0]": {"strain_%": [-1.0, 0.0, 1.0], "stress_GPa": [-1.54, 0.0, 1.56], "volume_change_per_unit_strain": 0.38, "lowest_form": {"mean_distance_from_F_to_its_2_nearest_Ga_Å": [1.943, 1.935, 1.93]}, "saddle": {"mean_distance_from_F_to_its_2_nearest_Ga_Å": [2.033, 2.048, 2.063]}, "barrier_eV": [0.445, 0.509, 0.573]}}, "run_times": ["r²SCAN relaxation and search for lower states of the perfect supercell, in the DFT code (170 atoms): 139 s on 8 vCPUs (AMD EPYC).", "r²SCAN relaxation and search for lower states, in the DFT code (171 atoms): 128 s on 8 vCPUs (AMD EPYC).", "r²SCAN relaxations and searches for lower states under strain of the perfect supercell, in the DFT code, 3 runs (170 atoms): 254 to 506 s each on 8 vCPUs (AMD EPYC).", "r²SCAN relaxations and searches for lower states under strain, in the DFT code (171 atoms): 937 s on 8 vCPUs (AMD EPYC).", "r²SCAN saddle search and search for lower states, in the DFT code (171 atoms): 553 s on 8 vCPUs (AMD EPYC).", "r²SCAN saddle searches and searches for lower states under strain, in the DFT code (171 atoms): 1,214 s on 8 vCPUs (AMD EPYC).", "HSE06 relaxation and search for lower states of the perfect supercell, in the DFT code (170 atoms): 29 s on one H200.", "HSE06 relaxation and search for lower states, in the DFT code (171 atoms): 31 s on one H200.", "HSE06 saddle search and search for lower states, in the DFT code (171 atoms): 37 s on one H200.", "PBEsol relaxation and search for lower states of the perfect supercell, in the DFT code (170 atoms): 99 s on 8 vCPUs (AMD EPYC).", "PBEsol relaxation and search for lower states, in the DFT code (171 atoms): 99 s on 8 vCPUs (AMD EPYC).", "PBEsol saddle search and search for lower states, in the DFT code (171 atoms): 122 s on 8 vCPUs (AMD EPYC)."]}